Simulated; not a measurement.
{"formula": "Nb2Te3O11", "space_group": "P2_12_12", "property": "elastic stiffness", "method": {"name": "r²SCAN, from the stresses under small strains with the atoms relaxed, at 0 K", "program": "dft", "known_error": "In our tests of r²SCAN on semiconductors and insulators without moments, the bulk modulus was typically 6% from the measured one (167 crystals), and the shear modulus 4%, mostly too high (57)."}, "notes": ["The values leave out spin–orbit coupling.", "The remaining notes are on the crystal's structure and ground state.", "In a wide-gap oxide of Ti, V, Nb, Ta, Mo or W, the gap in r²SCAN is typically 0 to 15% below the measured edge of absorption, by our tests."], "caution": "Some of these results are doubtful; see the notes after them.", "values": {"bulk_modulus_GPa": null, "shear_modulus_GPa": null, "young_modulus_GPa": null, "poisson_ratio": null, "elastically_stable": null, "elastic_constants_GPa": null, "density_g_per_cm3": 4.99}, "structure": {"cell": {"a": 7.8, "b": 15.764, "c": 4.028}, "sites": [["Nb", "4c", 0.1284, 0.3983, 0.2523], ["Te", "2a", 0, 0, 0.1372], ["Te", "4c", 0.1902, 0.2032, 0.8587], ["O", "2b", 0, 0.5, 0.1959], ["O", "4c", 0.0819, 0.6722, 0.2114], ["O", "4c", 0.1366, 0.1148, 0.1597], ["O", "4c", 0.1461, 0.9563, 0.8063], ["O", "4c", 0.1485, 0.3933, 0.697], ["O", "4c", 0.2486, 0.782, 0.8123]], "relaxed_in": "r²SCAN", "starting_structure": "a measured one from the Crystallography Open Database"}, "ground_state": {"method": "r²SCAN", "program": "dft", "energy_above_hull_meV_per_atom": 0, "magnetic_order": "none"}, "notes_on_the_results": {"notes": ["A strain of about 1% moves atoms by up to 0.22 Å, too far for the stresses to be taken as linear in it, so there are no reliable elastic constants. The crystal is very soft along that motion, or unstable. Atoms of the site O2, counting that element's sites in the structure's order, move furthest, one of them roughly along [1−10], under the strain ε₂ = −1%, ε₅ = +1.5% (x along a and y in the plane of a and b).", "A linear fit to the stresses all the same gives, in GPa, C₁₁ = 97.4, C₁₂ = 34.6, C₁₃ = 23.6, C₂₂ = 141, C₂₃ = 42.4, C₃₃ = 90.1, C₄₄ = 24.8, C₅₅ = 21.0, C₆₆ = 49.1 (atoms relaxed under strains of about 1%, x along a and y in the plane of a and b). Hill's mean of those gives a bulk modulus of 57.1 GPa and a shear modulus of 32.4 GPa. These numbers may be far off, and don't count as results."]}, "run_times": {"this_property": ["r²SCAN relaxation in a fixed cell for the elastic constants, 6 runs (32 atoms, 36 k-points): from 65 s (7 steps) to 2.2 min (11 steps) on 16 vCPUs (AMD EPYC), summing to 9.3 min."]}}